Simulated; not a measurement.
{"formula": "Ba4CaCu3O9", "space_group": "Pm-3n", "property": "lattice thermal conductivity", "of": {"temperature_K": 600}, "method": {"name": "the phonons' Boltzmann equation with three-phonon, four-phonon and isotope scattering but none by electrons, and wave-like tunnelling between branches, on forces from r²SCAN", "program": "The DFT code, phono3py 4.13 and FourPhonon 1.3, with our own scripts for the force constants", "known_error": "In our tests near 300 K, some in PBEsol, crystals that were too anharmonic for this method or had imaginary modes came out at 0.3 to 4 times the measured value."}, "notes": ["The crystal is taken as perfectly ordered, and any mixing of its elements on one kind of site, as in a solid solution, would usually lower the conductivity, and greatly if their masses differ widely.", "In r²SCAN the crystal has no gap, or one of under 0.1 eV. Heat that electrons carry, which is most of a good metal's, is left out, and so is their scattering of phonons. In our test, InAs, InSb and black phosphorus, whose calculated gaps are under 0.1 eV, came within 13% of their measured conductivities. Cu, TiC and θ-TaN came within 15% of the lattice's part in published calculations that have that scattering, but W was 4 times as high. Al was about 2 to 3.5 times as high as published even without it. TiN, HfN, TaC and NbC, which were checked for their high values, were 4 to 9 times as high as published lattice parts.", "An element's sites are numbered in the order in which the structure lists them.", "The supercells' electrons are smeared by 0.2 eV, which weakens any anomaly that comes from the Fermi surface.", "Wavevectors q are in the reciprocal axes of the conventional cell."], "caution": "Some of these results are doubtful; see the notes after them.", "structure": {"cell": {"a": 8.058}, "sites": [["Ba", "8e", 0.25, 0.25, 0.25], ["Ca", "2a", 0, 0, 0], ["Cu", "6b", 0, 0.5, 0.5], ["O", "6c", 0.25, 0, 0.5], ["O", "12f", 0.2785, 0, 0]], "relaxed_in": "r²SCAN", "starting_structure": "a guess, made by putting other elements into another crystal's structure, and relaxing or resizing it with learned potentials"}, "values": {"conductivity_W_per_m_K": null}, "ground_state": {"method": "r²SCAN", "program": "dft", "energy_above_hull_meV_per_atom": 15, "magnetic_order": "none"}, "notes_on_the_results": {"notes": ["The conductivity isn't settled, since at 600 K the calculated widths of its phonons are on average 14.3% of their frequencies, and we trust this perturbation theory only up to 8%. Without four-phonon scattering, whose calculated rates are unsure once they are so high, the mean width would be 7.9%. The fitted force constants give no imaginary phonon.", "The solution itself came to 1.13 W/(m K), as a mean over directions. That and the figures below may be far off, and count as no values. In our tests, crystals that were too anharmonic mostly came out at 0.4 to 0.9 times their measured conductivities, but CuI at 4 times. The force constants were fitted to the forces in 26 randomly displaced supercells, without the long-range forces of Born charges, which need a gap.", "The heat capacity is 2.58 MJ/(m³ K). In displacements as large as classical thermal motion's, the cubic forces are 26% of the harmonic ones. The strongest bonds set that figure, which says little of a loosely held atom. Over all the modes, most of which carry little heat, the phonons' widths are on average 14.3% of their frequencies, and would be 7.9% without four-phonon scattering. Four-phonon collisions make 18% of the scattering of those that carry the heat.", "Half of the heat is carried by phonons below 63 cm⁻¹, and nine tenths below 283, in a spectrum that reaches 763 and whose widest gap runs from 396 to 633. Half is carried by free paths of over 3.5 nm, in modes that hold 1.6% of the heat capacity. Half is carried by phonons that are faster than 2.5 km/s, and half by those that live longer than 1.5 ps. These medians follow whichever modes still carry the heat, so more scattering can raise them.", "By frequency, in steps of 50 cm⁻¹ from zero, the shares of the heat are 33, 36, 6, 3, 5, 8 and 4%, with 4% above 350. By branch, counted from the lowest at each wavevector, the first 6 carry 21, 18, 19, 3, 0 and 0%, and the other 96 together 39%.", "These are the 8 modes with the largest shares of the heat on this mesh of 125 wavevectors, each with its number of equivalent wavevectors, its frequency, speed and lifetime, and their joint share: branch 3 at q = (1/5, 1/5, 0), ×12, 59 cm⁻¹, 4.3 km/s, 2.1 ps, 7.2%; branch 3 at q = (1/5, 0, 0), ×6, 46 cm⁻¹, 5.0 km/s, 2.5 ps, 6.7%; branch 2 at q = (1/5, 0, 0), ×6, 22 cm⁻¹, 2.6 km/s, 7.2 ps, 5.2%; branch 1 at q = (1/5, 0, 0), ×6, 22 cm⁻¹, 2.6 km/s, 7.2 ps, 5.2%; branch 1 at q = (1/5, 1/5, 0), ×12, 30 cm⁻¹, 2.5 km/s, 4.1 ps, 4.7%; branch 2 at q = (2/5, 1/5, 0), ×24, 54 cm⁻¹, 2.6 km/s, 1.7 ps, 3.4%; branch 1 at q = (2/5, 1/5, 0), ×24, 46 cm⁻¹, 2.1 km/s, 2.3 ps, 3.1%; branch 2 at q = (1/5, 1/5, 0), ×12, 39 cm⁻¹, 3.0 km/s, 1.7 ps, 2.8%. The modes nearest Γ also stand for the longer waves that the mesh misses, so their shares, and those of the lowest frequencies, depend on the mesh. The four-phonon rates are sampled at random, so the lifetime and share of a mode that is scattered mostly that way can be far off.", "It would be 16% higher without four-phonon scattering, the same with one isotope of each element, and the same by relaxation times, which treat every collision as resisting the flow. Tunnelling between modes gives 43% of it, or 0.48 W/(m K), which is left out of the shares of the heat above. Our own correction for the longest sound waves, which phono3py's mesh samples poorly, gives 8% of the conductivity. In grains of 100 nm, whose walls scatter every phonon, it is 1.09 W/(m K), or 96% as much. That includes 0.48 W/(m K) of tunnelling, which was calculated again with the walls' scattering added to the modes' widths. Of the heat in those grains, tunnelling aside, half is carried below 65 cm⁻¹ and nine tenths below 283, and the lowest three branches carry 56%. Tunnelling isn't calculated again for the mean values without four-phonon scattering and with one isotope of each element, but is held at 0.48 W/(m K).", "By the fitted force constants, the lowest optical mode at Γ is 78 cm⁻¹, with 100% of its kinetic energy on Ba; and the lowest mode of the waves that double the cell, at X, is 49 cm⁻¹, moving the atoms mostly across the wavevector, with 66% of its kinetic energy on Ba, 16% on O (10% on O2) and 15% on Cu. A mode can be low because its atoms are heavy, so these shares needn't show which atom is held most loosely.", "At 600 K its phonons are strongly damped. Heat then also shifts their frequencies, which is left out, and can change the value by a third or more.", "A separate calculation of its harmonic spectrum, by frozen waves, found no imaginary mode at its own wavevectors.", "The remaining notes are on the crystal's structure and ground state.", "By the formula's charges, there are holes on its Cu or its anions, which r²SCAN may spread too far. So the real crystal may have moments or a gap, as most other salts with such holes do in our calculations."]}, "run_times": {"this_property": ["Drawing of randomly displaced supercells: 2 s on 4 vCPUs (Intel Xeon).", "r²SCAN single point, 30 runs: from 66 s (102 atoms, 18 k-points) to 4.0 min (170 atoms, 18 k-points) on 16 vCPUs (AMD EPYC), summing to 70 min.", "phono3py and FourPhonon, phonon Boltzmann transport with three-phonon scattering and randomly sampled four-phonon processes, after a fit of force constants to given forces (34 atoms, 125 three-phonon q-points): 1.7 min on 16 vCPUs (AMD EPYC).", "Together these used 19 vCPU-hours."]}}